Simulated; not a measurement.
{"formula": "Ag2HgGeS4", "space_group": "I-42m", "property": "Seebeck coefficient against doping and temperature", "of": {"carriers": "holes"}, "method": {"name": "Boltzmann equation at a constant relaxation time, on r²SCAN's bands with spin–orbit coupling", "program": "The DFT code and BoltzTraP2 26.3.1", "known_error": "In our tests on 18 doped crystals with gaps under 1 eV in r²SCAN, it missed 76 measured coefficients by 24 μV/K in the median, and nine in ten by under 100."}, "notes": ["BoltzTraP2 interpolated the bands from 166 k-points that symmetry leaves distinct, and misses further points near the edges by about 2 meV.", "The undoped values hang on the gap, and the coefficient above all on the assumption that electrons and holes have the same relaxation time. At 300 K they hold only for a perfect crystal, since a real one's defects can outnumber so few carriers. At 300 K the coefficient can be tens of μV/K off, since the sums count no state over 18 kT from the Fermi level.", "Each mass is that of one parabolic band with as many holes and the same conductivity or Seebeck coefficient. Those are of the holes alone, and count the undoped crystal's own among them.", "The values without an axis are for grains of all orientations side by side.", "While one sign of carrier conducts, the coefficient depends on how the relaxation time changes with energy, and not on its length. The second set of values has scattering in proportion to the density of states, which in doped crystals missed measurements by more, nearly always falling short, and sometimes had the wrong sign.", "Doping only moves the Fermi level in the static crystal's bands, which is crude at 10²¹ per cm³. Phonon drag and polarons are left out, and whether the crystal can be so doped or so heated isn't calculated.", "The remaining notes are on the crystal's structure and ground state.", "r²SCAN puts Cu's and Ag's filled d levels too high, so such a compound's gap is typically 0.6 to 1.1 eV too narrow, and can close."], "caution": "Some of these results are doubtful; see the notes after them.", "structure": {"cell": {"a": 5.627, "c": 11.701}, "sites": [["Ag", "4d", 0, 0.5, 0.25], ["Hg", "2a", 0, 0, 0], ["Ge", "2b", 0, 0, 0.5], ["S", "8i", 0.2232, 0.2232, 0.3837]], "relaxed_in": "r²SCAN", "starting_structure": "a calculated one from the Alexandria database"}, "values": {"net_doping_per_cm3": [1e+18, 1e+19, 1e+20, 1e+21], "seebeck_coefficient_microvolt_per_K": {"300 K": [592, 399, 228, 93], "600 K": [476, 523, 332, 156], "900 K": [-179, 307, 378, 192]}, "seebeck_coefficient_with_scattering_by_density_of_states_microvolt_per_K": {"300 K": [420, 232, 100, 38], "600 K": [-492, 230, 211, 83], "900 K": [-270, -356, 65, 123]}, "seebeck_coefficient_by_axis_microvolt_per_K": {"a": {"300 K": [607, 414, 243, 93], "600 K": [481, 528, 336, 155], "900 K": [-177, 310, 377, 188]}, "c": {"300 K": [563, 368, 195, 91], "600 K": [463, 508, 319, 160], "900 K": [-185, 301, 381, 202]}}, "conductivity_over_relaxation_time_1e18_per_ohm_m_s": {"300 K": [0.027, 0.27, 2.6, 22], "600 K": [0.028, 0.22, 2.2, 19], "900 K": [0.3, 0.26, 1.8, 17]}, "conductivity_over_relaxation_time_by_axis_1e18_per_ohm_m_s": {"a": {"300 K": [0.027, 0.27, 2.7, 25], "600 K": [0.03, 0.24, 2.4, 22], "900 K": [0.33, 0.29, 2.0, 19]}, "c": {"300 K": [0.027, 0.26, 2.3, 15], "600 K": [0.022, 0.18, 1.7, 14], "900 K": [0.24, 0.2, 1.4, 13]}}, "undoped_seebeck_coefficient_microvolt_per_K": {"300 K": -682, "600 K": -327, "900 K": -216}, "undoped_seebeck_coefficient_with_scattering_by_density_of_states_microvolt_per_K": {"300 K": -867, "600 K": -406, "900 K": -252}, "undoped_seebeck_coefficient_by_axis_microvolt_per_K": {"a": {"300 K": -703, "600 K": -326, "900 K": -214}, "c": {"300 K": -626, "600 K": -330, "900 K": -220}}, "undoped_conductivity_over_relaxation_time_1e18_per_ohm_m_s": {"300 K": 5.9e-05, "600 K": 0.034, "900 K": 0.36}, "undoped_conductivity_over_relaxation_time_by_axis_1e18_per_ohm_m_s": {"a": {"300 K": 6.4e-05, "600 K": 0.038, "900 K": 0.39}, "c": {"300 K": 4.8e-05, "600 K": 0.027, "900 K": 0.29}}, "undoped_carriers_of_each_sign_per_cm3": {"300 K": 240000000000000.0, "600 K": 1.7e+17, "900 K": 2e+18}, "fermi_level_below_the_valence_band_top_eV": {"300 K": [-0.09, -0.03, 0.04, 0.15], "600 K": [-0.27, -0.15, -0.03, 0.12], "900 K": [-0.41, -0.3, -0.12, 0.08]}, "conductivity_mass_in_electron_masses": {"300 K": [1.0, 1.1, 1.1, 1.3], "600 K": [1.3, 1.3, 1.3, 1.5], "900 K": [1.5, 1.5, 1.5, 1.7]}, "seebeck_mass_in_electron_masses": {"300 K": [2.2, 2.2, 2.6, 3.3], "600 K": [3.0, 3.0, 3.0, 3.2], "900 K": [3.0, 3.0, 3.0, 3.0]}, "highest_power_factor_over_relaxation_time_1e10_W_per_m_K2_s": {"300 K": 20, "600 K": 47, "900 K": 62}, "doping_at_that_power_factor_per_cm3": {"300 K": 6e+20, "600 K": 1e+21, "900 K": 1e+21}, "seebeck_coefficient_at_that_power_factor_microvolt_per_K": {"300 K": 122, "600 K": 156, "900 K": 192}, "gap_of_these_bands_eV": 0.52}, "ground_state": {"method": "r²SCAN", "program": "dft", "energy_above_hull_meV_per_atom": 11, "magnetic_order": "none"}, "notes_on_the_results": {"notes": ["The undoped crystal's own electrons and holes change the coefficient by 10 μV/K or more up to 10¹⁸ per cm³ at 600 K and up to 10¹⁹ at 900 K, and the second set's often at heavier doping and lower temperature too. Those values, of which some even have their sign reversed, hang on the gap, and on giving electrons and holes the same relaxation time. r²SCAN usually makes a gap too narrow. HSE06 gives these bands a gap of 1.22 eV.", "The bands have a gap of 0.52 eV, against a gap of 0.55 eV without spin–orbit coupling.", "Within 0.3 eV of their top, the valence bands have maxima at Γ (one valley), at Γ (one valley, 0.05 eV lower) and at the zone-boundary point k = (0.5, 0.5, 0) (one valley, 0.08 eV lower). Here k is in the reciprocal axes of the conventional cell. Valleys with a barrier of under 15 meV between them count as one.", "The highest power factor is sought among the dopings of 10¹⁷ to 10²¹ per cm³ that give the coefficient the carriers' own sign, and leave the Fermi level within 0.5 eV of the gap. At 600 and 900 K it is still rising at one of those limits.", "The remaining notes are on the crystal's structure and ground state.", "The crystal lies 11 meV per atom above another structure of this formula, one from the Materials Project in space group Pc."]}, "run_times": {"this_property": ["r²SCAN+SOC single point with band energies, 4 runs (8 atoms, 5×5×5 k-mesh): from 9 s (bands at 12 k-points) to 22 s (bands at 101 k-points) on 16 vCPUs (AMD EPYC), summing to 55 s.", "BoltzTraP2, band interpolation and Boltzmann transport (8 atoms, 10 bands, 166 irreducible k-points): 7 s on 4 vCPUs (AMD EPYC).", "BoltzTraP2, band interpolation and search for valleys (8 atoms, 10 bands, 166 irreducible k-points): 7 s on 4 vCPUs (AMD EPYC).", "Together these used 16 vCPU-minutes."]}}